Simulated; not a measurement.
{"formula": "La2Zr2O7", "space_group": "Fd-3m", "property": "point defect", "of": {"defect": "interstitial Zr"}, "method": {"name": "HSE06 supercell at one k-point, with the atoms held where r²SCAN left them after a search in PBEsol, and corrected for its size", "program": "VASP 6.6.1, with our DFT code for the band gap and the permittivities, and pydefect 0.10.1 for the correction", "known_error": "This sort of defect wasn't checked systematically, but donors' levels deeper than 0.1 eV were 0.3 eV from measured ones on average, and anion vacancies' 0.5 eV."}, "notes": ["Where Zr has a partly filled d or f shell, its levels are less sure, since its structures and spins are r²SCAN's, and a hybrid too can misplace such a shell.", "Each charge's spin was chosen in PBEsol, at a k-point that splits degenerate levels, so a higher one may be the true one. Only its likeliest places were calculated, so a lower one may have been missed. Only the nearest neighbours are listed, so longer bonds may be left out.", "The remaining notes are on the crystal's structure and ground state.", "The gap in r²SCAN is typically 20 to 30% too narrow, by our tests."], "caution": "Some of these results are doubtful; see the notes after them.", "values": {"host_band_gap_eV": 5.6, "stable_charges": null, "transition_levels": [{"charges": "+4/+3", "above_valence_band_eV": 3.9, "below_conduction_band_eV": 1.7}, {"charges": "+3/+2", "above_valence_band_eV": 3.96, "below_conduction_band_eV": 1.64}, {"charges": "+2/-2", "above_valence_band_eV": 4.48, "below_conduction_band_eV": 1.13}, {"charges": "-2/-4", "above_valence_band_eV": null, "below_conduction_band_eV": null}]}, "structure": {"origin_choice": 2, "cell": {"a": 10.814}, "sites": [["La", "16c", 0, 0, 0], ["Zr", "16d", 0.5, 0.5, 0.5], ["O", "8a", 0.125, 0.125, 0.125], ["O", "48f", 0.4184, 0.125, 0.125]], "relaxed_in": "r²SCAN", "starting_structure": "a measured one from the Crystallography Open Database"}, "ground_state": {"method": "r²SCAN", "program": "our DFT code", "energy_above_hull_meV_per_atom": 0, "magnetic_order": "none"}, "notes_on_the_results": {"notes": ["Charges from +4 to −4 were calculated, in a supercell of 88 atoms whose images lie 10.8 Å apart. There, at one mean-value k-point, away from Γ, VASP relaxed 21 defect structures with PBEsol, and then, with r²SCAN, the best at each charge that the defect held. A relaxation stops, often at its first step in the second functional, once it is predicted to gain under 4 meV more in the first or 8 meV in the second, and that gain is counted. One that runs out of steps may have up to 50 meV left. The size correction (after Kumagai and Oba) uses a static permittivity of 30.", "VASP then ran HSE06 on nine of the defect's structures and on the perfect cell, with the atoms held. Those are the states that were stable in r²SCAN or might become so, and the hybrid hasn't tested any other charge. The valence-band top is the perfect cell's highest level, moved by r²SCAN's step from its k-point to the true top, and the gap of 5.6 eV is HSE06's by our DFT code.", "The study in r²SCAN has these doubts. At a charge of −4, but for the move of the conduction-band bottom to HSE06's, electrons are bound hardly more deeply than in the perfect crystal, if at all, and may lie on the host. So that charge isn't counted. Whether a charge more negative than −2 is stable isn't known, since that turns on an energy that this method can't give. The hybrid ran only on its structures, so a level beside a charge of −4 isn't settled here either.", "As the Fermi level rises through the gap, the defect's charge seems to go from +4 to +3, then +2, then −2, then −4. (+4/+3) lies 3.90 eV above the valence-band top and 1.70 eV below the conduction-band bottom. (+3/+2) lies 3.96 eV above the valence-band top and 1.64 eV below the conduction-band bottom. (+2/−2) lies 4.48 eV above the valence-band top and 1.13 eV below the conduction-band bottom. It takes more than one electron at once (negative U), and there the charge +1 lies 0.23 eV higher, 0 lies 0.20 eV higher and −1 lies 0.25 eV higher. (−2/−4) isn't settled, and came out 4.61 eV above the valence-band top and 1.00 eV below the conduction-band bottom. It takes more than one electron at once, but there the charge −3 lies 0.10 eV higher, so near that a negative U isn't shown.", "Counting from the valence-band top, the study from r²SCAN's energies, in the same gap, has (+4/+3) at 3.85 eV; (+3/+2) at 3.86 eV; (+2/−2) at 4.36 eV; (−2/−4) at 4.49 eV. Not all of that study's levels are settled.", "At a charge of +4, it has 7 O at 2.06 to 2.33 Å. At a charge of +3, with one unpaired electron and 63% of the atoms' spin on one Zr, it has 7 O at 2.11 to 2.45 Å. At a charge of +2, with two unpaired electrons and 59% of the atoms' spin on one Zr, it has 7 O at 2.17 to 2.45 Å. At a charge of −2, it has 6 O at 2.09 to 2.16 Å. At a charge of −4, it has 6 O at 2.14 Å.", "The charge +3 is stable by only 0.03 eV, which is within this method's error, so it may not be stable at all. HSE06 often makes so wide a gap too narrow, by a few tenths of an eV or, in the widest, by over 2 eV, so levels may lie further from one edge or both than is given, and one just inside the true gap may be missed.", "The remaining notes are on the crystal's structure and ground state.", "Learned potentials relaxed some other structures of this formula and put them higher, and DFT didn't calculate them, so one may still be lower."]}, "run_times": {"this_property": ["Our DFT code, r²SCAN single point (22 atoms, 3×3×3 k-mesh): 5 s on 4 vCPUs (AMD EPYC).", "Our DFT code, HSE06 single point (22 atoms, 16 k-points): 23 s on 16 vCPUs (AMD EPYC).", "Our DFT code, r²SCAN single point with band energies (22 atoms, 4×4×4 k-mesh, bands at 4 k-points): 12 s on 4 vCPUs (AMD EPYC).", "Our DFT code, r²SCAN DFPT Γ-point phonons, permittivity and Born charges with their ground state (22 atoms, 3×3×3 k-mesh, further k-points of its own for the field's response): 35 s on 16 vCPUs (AMD EPYC).", "pydefect, finite-size charge corrections, 35 runs: 2 to 5 s each on 4 vCPUs, summing to 1.7 min.", "Its runs, timed or not, include those on the perfect crystal, and the semilocal search for the defect's structures."]}}